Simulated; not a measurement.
{"material": "amorphous AlTaO₄ on InGaSb₂", "family": "amorphous insulators on silicon, germanium and other cubic channels", "design": {"channel": "InGaSb2", "host": "Ta", "guest": "Al", "share": 0.5, "nitrogen": 0}, "what": "one periodic stack of amorphous AlTaO₄ and InGaSb₂(001), with two interfaces", "formula": "Al29Ga24In24Ta29O128Sb40", "method": "A stack is periodic, with two abrupt interfaces on InGaSb₂(001), and has no native oxide, interlayer, hydrogen or fixed charge. Both of the channel's faces end in Ga and In. The insulator has just enough extra anions to take the electrons of the faces' cut bonds. The channel is an unstrained, ordered cell of eight atoms, and not a random alloy. The insulator was melted and quenched between the faces by the learned potential PET-MAD, with every mass set to 25 u, under restraints that keep the channel whole, its back bonds free of anions, the anions apart and the film unpolarised. Then r²SCAN relaxed it for up to about eight steps at one k-point, with the channel's inner planes held, and lined up the two sides by the potentials at their atoms. The insulator's edges are medians over 6 cells of the glass alone, which PET-MAD quenched and r²SCAN relaxed. They are from PBE0 with 1/ε∞ of exact exchange, in one snapshot of PET-MAD's zero-point and 300 K vibrations. The channel's edges are HSE06's at r²SCAN's lattice, with the valence edge raised as spin–orbit coupling raises r²SCAN's. The code is our DFT code, but for the channel's lattice and spin–orbit shift and the glass's ε∞, which are VASP's.", "check_against_measurements": {"summary": "This method failed its check, against internal photoemission from one group on 12 channels and photoemission from seven groups on silicon. Between channels, a change in the insulator's conduction edge over the channel's valence edge was 0.68 eV off (root mean square), where 0.5 was allowed and predicting no change gives 0.70. A change of insulator was 0.69 eV off for electrons, against 0.64, and 0.87 for holes, against 0.92. Without silica, both were about twice as far off as predicting no change. Against internal photoemission, the conduction edges of insulators other than silica lay 0.5 eV too low on silicon, on average, and 0.5 eV too high on germanium. Barriers for holes were 0.7 eV too high on average, and Al₂O₃'s and HfO₂'s on silicon 0.9 to 2.3 eV too high. Nine of the alloy channels weren't compared, SiGe among them. The channel's gap, which the barrier for electrons subtracts, is unchecked, as are the density, the permittivity and the bonds.", "properties": {}}, "caveats": ["The potential feels no long-range field, and it sets where the ions near the interface end up, and so the interface's dipole. Melting eight pairs again in r²SCAN moved their mean barriers by up to 0.7 eV, and the standard errors leave that out.", "A stack has a gap if r²SCAN gives it over 0.3 eV at its one k-point. The others are averaged in, and the mean is unsound if they are the majority.", "By our own rule, a cell is partly crystallised if its cations' strongest Bragg peak is over half a perfect crystal's. Glassy ones have 0.15 to 0.4 of it, and some lie between.", "The hybrid's gaps of these glasses can miss those of real films by about 2 eV either way. Silica's is 9.9 eV against a measured 8.9 (Afanas'ev and Stesmans, 2000)."], "caution": "Some of these results are doubtful; see the notes after them.", "this_stack": {"electron_barrier_ev": 2.775, "hole_barrier_ev": 3.467, "r2scan_gap_at_one_k_point_ev": 1.007}, "mean_of_all_stacks": {"electron_barrier_ev": 2.535, "hole_barrier_ev": 3.706, "percent_with_a_gap": 100.0}, "partly_crystallised": false, "strongest_bragg_peak_of_the_cations": 0.124, "mean_atom_of_the_channel_faces": {"bonds_to_insulator_anions": 2.312, "bonds_to_insulator_cations": 0.312, "bonds_along_the_face": 0.0, "share_with_under_four_bonds": 0.0}, "largest_force_left_ev_angstrom": 0.093, "quench_ps": 13.8, "structure_from_learned_potential": {"lattice_angstrom": [[12.697, 0.0, 0.0], [0.0, 12.697, 0.0], [0.0, 0.0, 35.136]], "sites_fractional": [["Ga", 0.0256, 0.0276, 0.4557], ["In", 0.2402, 0.2604, 0.4503], ["Ga", 0.9535, 0.4761, 0.459], ["In", 0.273, 0.7549, 0.454], ["Ga", 0.5042, 0.0182, 0.4431], ["In", 0.7294, 0.2274, 0.4459], ["Ga", 0.4872, 0.4494, 0.4448], ["In", 0.7047, 0.7125, 0.4524], ["Sb", 0.0948, 0.3775, 0.4075], ["Sb", 0.3703, 0.1307, 0.4041], ["Sb", 0.1217, 0.8774, 0.4121], ["Sb", 0.3902, 0.6148, 0.409], ["Sb", 0.6176, 0.3605, 0.398], ["Sb", 0.8912, 0.1224, 0.4067], ["Sb", 0.6195, 0.8756, 0.4041], ["Sb", 0.8843, 0.6313, 0.4123], ["Ga", 0.9983, 0.2494, 0.3604], ["In", 0.2454, 0.9949, 0.3615], ["Ga", 0.0045, 0.753, 0.3645], ["In", 0.2439, 0.4983, 0.3639], ["Ga", 0.4913, 0.2412, 0.3584], ["In", 0.7534, 0.0009, 0.361], ["Ga", 0.4997, 0.7475, 0.362], ["In", 0.7569, 0.5067, 0.3626], ["Sb", 0.1164, 0.125, 0.3162], ["Sb", 0.3836, 0.375, 0.3162], ["Sb", 0.1164, 0.625, 0.3162], ["Sb", 0.3836, 0.875, 0.3162], ["Sb", 0.6164, 0.125, 0.3162], ["Sb", 0.8836, 0.375, 0.3162], ["Sb", 0.6164, 0.625, 0.3162], ["Sb", 0.8836, 0.875, 0.3162], ["Ga", 0.0, 0.0, 0.271], ["In", 0.25, 0.25, 0.271], ["Ga", 0.0, 0.5, 0.271], ["In", 0.25, 0.75, 0.271], ["Ga", 0.5, 0.0, 0.271], ["In", 0.75, 0.25, 0.271], ["Ga", 0.5, 0.5, 0.271], ["In", 0.75, 0.75, 0.271], ["Sb", 0.1164, 0.375, 0.2259], ["Sb", 0.3836, 0.125, 0.2259], ["Sb", 0.1164, 0.875, 0.2259], ["Sb", 0.3836, 0.625, 0.2259], ["Sb", 0.6164, 0.375, 0.2259], ["Sb", 0.8836, 0.125, 0.2259], ["Sb", 0.6164, 0.875, 0.2259], ["Sb", 0.8836, 0.625, 0.2259], ["Ga", 0.0, 0.25, 0.1807], ["In", 0.25, 0.0, 0.1807], ["Ga", 0.0, 0.75, 0.1807], ["In", 0.25, 0.5, 0.1807], ["Ga", 0.5, 0.25, 0.1807], ["In", 0.75, 0.0, 0.1807], ["Ga", 0.5, 0.75, 0.1807], ["In", 0.75, 0.5, 0.1807], ["Sb", 0.1164, 0.125, 0.1355], ["Sb", 0.3836, 0.375, 0.1355], ["Sb", 0.1164, 0.625, 0.1355], ["Sb", 0.3836, 0.875, 0.1355], ["Sb", 0.6164, 0.125, 0.1355], ["Sb", 0.8836, 0.375, 0.1355], ["Sb", 0.6164, 0.625, 0.1355], ["Sb", 0.8836, 0.875, 0.1355], ["Ga", 0.9944, 0.9994, 0.0917], ["In", 0.2564, 0.2498, 0.0913], ["Ga", 0.9935, 0.5025, 0.0909], ["In", 0.2535, 0.7456, 0.0901], ["Ga", 0.4954, 0.0063, 0.0935], ["In", 0.7407, 0.2628, 0.0908], ["Ga", 0.4971, 0.5013, 0.0868], ["In", 0.7551, 0.744, 0.0899], ["Sb", 0.1255, 0.3857, 0.0524], ["Sb", 0.4029, 0.1375, 0.0458], ["Sb", 0.1098, 0.8676, 0.0489], ["Sb", 0.3806, 0.6288, 0.0396], ["Sb", 0.6167, 0.3777, 0.0378], ["Sb", 0.8749, 0.1294, 0.0524], ["Sb", 0.609, 0.8769, 0.0532], ["Sb", 0.8744, 0.614, 0.0401], ["Ga", 0.0233, 0.235, 0.0182], ["In", 0.2406, 0.0196, 0.0171], ["Ga", 0.0309, 0.713, 0.0041], ["In", 0.236, 0.5016, 0.9971], ["Ga", 0.5518, 0.2107, 0.9938], ["In", 0.7449, 0.997, 0.0096], ["Ga", 0.4582, 0.8051, 0.0072], ["In", 0.7133, 0.5289, 0.9873], ["O", 0.7959, 0.099, 0.9102], ["O", 0.8106, 0.2708, 0.5784], ["O", 0.0429, 0.1699, 0.9249], ["O", 0.3877, 0.39, 0.6966], ["O", 0.5823, 0.3073, 0.5981], ["Ta", 0.6927, 0.4917, 0.4968], ["O", 0.8362, 0.6182, 0.674], ["O", 0.0334, 0.1299, 0.7767], ["O", 0.7238, 0.9231, 0.9443], ["O", 0.5803, 0.8046, 0.8879], ["Ta", 0.5287, 0.4266, 0.8542], ["O", 0.0083, 0.7474, 0.7799], ["O", 0.7075, 0.2277, 0.7202], ["Al", 0.3991, 0.2772, 0.6717], ["Al", 0.1024, 0.8941, 0.5845], ["Ta", 0.6433, 0.0903, 0.5197], ["Ta", 0.8534, 0.0674, 0.8628], ["O", 0.1934, 0.1396, 0.5574], ["Ta", 0.2073, 0.4951, 0.8004], ["Ta", 0.3786, 0.3511, 0.9383], ["O", 0.5894, 0.0338, 0.8936], ["O", 0.0988, 0.7586, 0.5794], ["Al", 0.3615, 0.1448, 0.7461], ["Al", 0.679, 0.6385, 0.828], ["O", 0.9725, 0.3235, 0.9798], ["O", 0.9037, 0.311, 0.7108], ["Ta", 0.1687, 0.4508, 0.5277], ["O", 0.4098, 0.951, 0.9109], ["O", 0.3746, 0.2983, 0.6215], ["Al", 0.8148, 0.6801, 0.5488], ["Ta", 0.5121, 0.9276, 0.8709], ["O", 0.3838, 0.9192, 0.8381], ["Ta", 0.7109, 0.3687, 0.5925], ["O", 0.1712, 0.3702, 0.5744], ["O", 0.9386, 0.551, 0.918], ["O", 0.1946, 0.8839, 0.8987], ["Al", 0.591, 0.7648, 0.7591], ["O", 0.5605, 0.7507, 0.4784], ["Al", 0.5817, 0.174, 0.7068], ["O", 0.5266, 0.7819, 0.5594], ["O", 0.0403, 0.5899, 0.6291], ["O", 0.3673, 0.127, 0.5914], ["O", 0.1237, 0.3226, 0.7072], ["O", 0.8396, 0.806, 0.5287], ["Ta", 0.4989, 0.8395, 0.5116], ["O", 0.7143, 0.0617, 0.7744], ["Al", 0.8467, 0.204, 0.5371], ["Al", 0.1947, 0.3276, 0.8751], ["O", 0.0095, 0.5268, 0.7054], ["O", 0.6054, 0.1105, 0.4668], ["O", 0.9337, 0.9774, 0.4919], ["O", 0.1557, 0.9848, 0.833], ["Al", 0.4082, 0.3847, 0.5119], ["Al", 0.6513, 0.5243, 0.7523], ["O", 0.7546, 0.7041, 0.5938], ["O", 0.4953, 0.2066, 0.7483], ["O", 0.4643, 0.7961, 0.7777], ["Ta", 0.8922, 0.867, 0.9414], ["Ta", 0.0648, 0.925, 0.8745], ["Ta", 0.8008, 0.8089, 0.6261], ["O", 0.3423, 0.8853, 0.9912], ["O", 0.1031, 0.102, 0.6999], ["O", 0.3554, 0.6203, 0.8636], ["O", 0.4878, 0.2583, 0.9511], ["Ta", 0.9949, 0.3071, 0.928], ["O", 0.4634, 0.7383, 0.6398], ["O", 0.1403, 0.2303, 0.8463], ["Al", 0.0429, 0.6287, 0.9325], ["O", 0.9973, 0.9608, 0.5676], ["O", 0.6061, 0.6456, 0.7368], ["O", 0.5737, 0.9646, 0.8223], ["O", 0.7333, 0.4727, 0.9332], ["Al", 0.8623, 0.5041, 0.8036], ["Al", 0.4091, 0.4829, 0.7295], ["O", 0.6209, 0.946, 0.5203], ["O", 0.938, 0.7802, 0.6446], ["Al", 0.0078, 0.0672, 0.7306], ["O", 0.8077, 0.9539, 0.8306], ["O", 0.2914, 0.2775, 0.9061], ["O", 0.5341, 0.4456, 0.7526], ["Ta", 0.8221, 0.4955, 0.8931], ["O", 0.8872, 0.9267, 0.9892], ["O", 0.4636, 0.4315, 0.9016], ["O", 0.7871, 0.0709, 0.5424], ["O", 0.0396, 0.7957, 0.8539], ["Al", 0.4706, 0.2329, 0.5842], ["O", 0.4394, 0.959, 0.484], ["Al", 0.1757, 0.2059, 0.6871], ["O", 0.8869, 0.4123, 0.7678], ["Al", 0.6796, 0.0523, 0.9306], ["O", 0.2248, 0.0185, 0.9555], ["O", 0.3204, 0.7434, 0.9355], ["Ta", 0.6978, 0.934, 0.7969], ["Ta", 0.2823, 0.6231, 0.9058], ["O", 0.2376, 0.8302, 0.7682], ["Al", 0.0363, 0.6826, 0.8237], ["O", 0.5663, 0.5567, 0.8348], ["O", 0.0514, 0.479, 0.4967], ["O", 0.2626, 0.1514, 0.7824], ["O", 0.8189, 0.4305, 0.4787], ["O", 0.3279, 0.6984, 0.5778], ["O", 0.1373, 0.6352, 0.8968], ["Al", 0.1078, 0.1843, 0.5185], ["O", 0.0791, 0.7321, 0.7015], ["O", 0.3856, 0.3478, 0.4636], ["O", 0.8783, 0.0572, 0.719], ["O", 0.7556, 0.4315, 0.6367], ["O", 0.1821, 0.9719, 0.6152], ["Al", 0.786, 0.3409, 0.7373], ["O", 0.7974, 0.7473, 0.9394], ["O", 0.0972, 0.4249, 0.7765], ["O", 0.6886, 0.8677, 0.747], ["Al", 0.548, 0.3186, 0.7739], ["O", 0.8098, 0.919, 0.5934], ["O", 0.6961, 0.4617, 0.5518], ["Ta", 0.2524, 0.2549, 0.5924], ["Ta", 0.0137, 0.3947, 0.7291], ["O", 0.8737, 0.3413, 0.9032], ["O", 0.1072, 0.6048, 0.9778], ["Ta", 0.2256, 0.7344, 0.5426], ["Al", 0.093, 0.0684, 0.9529], ["Ta", 0.2995, 0.8939, 0.9369], ["O", 0.0452, 0.9348, 0.7421], ["O", 0.7273, 0.4581, 0.7174], ["O", 0.898, 0.9145, 0.8894], ["Ta", 0.364, 0.8935, 0.7857], ["O", 0.5363, 0.8156, 0.7089], ["O", 0.1846, 0.2236, 0.6362], ["O", 0.0336, 0.9571, 0.9323], ["O", 0.1548, 0.582, 0.5573], ["O", 0.6895, 0.3256, 0.784], ["Ta", 0.0994, 0.8069, 0.7468], ["O", 0.389, 0.2996, 0.5499], ["O", 0.7065, 0.85, 0.6637], ["Ta", 0.6475, 0.7745, 0.9376], ["O", 0.1046, 0.3844, 0.9075], ["O", 0.7496, 0.6109, 0.8699], ["Al", 0.4316, 0.7766, 0.5947], ["O", 0.3198, 0.496, 0.7679], ["O", 0.5422, 0.8388, 0.9659], ["O", 0.9262, 0.6116, 0.5583], ["O", 0.3057, 0.4811, 0.5146], ["O", 0.8252, 0.4206, 0.8416], ["O", 0.9455, 0.5853, 0.8281], ["O", 0.617, 0.5875, 0.6639], ["O", 0.6436, 0.5531, 0.4512], ["O", 0.3523, 0.7826, 0.5094], ["O", 0.7373, 0.2249, 0.5054], ["O", 0.3124, 0.1897, 0.7013], ["Al", 0.7577, 0.0986, 0.7284], ["O", 0.5503, 0.1461, 0.5529], ["O", 0.3929, 0.0081, 0.7553], ["Ta", 0.5174, 0.679, 0.6834], ["O", 0.208, 0.896, 0.5477], ["O", 0.1608, 0.6297, 0.8108], ["O", 0.5382, 0.4375, 0.4985], ["O", 0.738, 0.5622, 0.7902], ["O", 0.1276, 0.1146, 0.4754], ["O", 0.3213, 0.3584, 0.9869], ["O", 0.1752, 0.6922, 0.4951], ["O", 0.3025, 0.5037, 0.9381], ["O", 0.9987, 0.0673, 0.8584], ["O", 0.8064, 0.1863, 0.8375], ["O", 0.7383, 0.6289, 0.5103], ["O", 0.9964, 0.7533, 0.952], ["O", 0.6409, 0.044, 0.704], ["O", 0.4114, 0.6071, 0.707], ["O", 0.0994, 0.1209, 0.9993], ["Al", 0.7357, 0.5234, 0.6725], ["Al", 0.6389, 0.9066, 0.7008], ["Ta", 0.2844, 0.0055, 0.5802], ["O", 0.9766, 0.2011, 0.5278], ["O", 0.6226, 0.6488, 0.9622], ["Ta", 0.1418, 0.1227, 0.811], ["Ta", 0.8764, 0.9428, 0.5397], ["O", 0.5141, 0.2066, 0.6678], ["O", 0.6471, 0.1091, 0.9752], ["O", 0.1772, 0.3025, 0.5049], ["O", 0.6474, 0.3482, 0.8634], ["Al", 0.7472, 0.3099, 0.8306], ["O", 0.3878, 0.9106, 0.5912], ["Al", 0.0411, 0.629, 0.5812], ["O", 0.475, 0.3395, 0.8163], ["O", 0.2416, 0.4263, 0.8455], ["O", 0.6592, 0.7649, 0.8065], ["Ta", 0.9805, 0.6459, 0.6714]]}, "structure_after_r2scan": {"lattice_angstrom": [[12.697, 0.0, 0.0], [0.0, 12.697, 0.0], [0.0, 0.0, 35.136]], "sites_fractional": [["Ga", 0.0308, 0.0247, 0.4554], ["In", 0.2487, 0.2654, 0.4482], ["Ga", 0.9577, 0.478, 0.4575], ["In", 0.2775, 0.7513, 0.4525], ["Ga", 0.5061, 0.0183, 0.4456], ["In", 0.734, 0.2263, 0.4458], ["Ga", 0.4976, 0.4566, 0.4443], ["In", 0.7041, 0.7158, 0.4506], ["Sb", 0.0964, 0.3767, 0.4069], ["Sb", 0.3755, 0.1305, 0.4047], ["Sb", 0.1256, 0.8745, 0.4121], ["Sb", 0.3943, 0.6151, 0.4076], ["Sb", 0.6217, 0.3582, 0.3979], ["Sb", 0.8954, 0.1227, 0.4072], ["Sb", 0.6183, 0.8784, 0.4039], ["Sb", 0.8865, 0.635, 0.4125], ["Ga", 0.9991, 0.2495, 0.3598], ["In", 0.2469, 0.9964, 0.3618], ["Ga", 0.0056, 0.7537, 0.3639], ["In", 0.2445, 0.4994, 0.3638], ["Ga", 0.4929, 0.2419, 0.358], ["In", 0.7554, 0.0028, 0.3615], ["Ga", 0.5009, 0.7498, 0.3612], ["In", 0.7589, 0.5078, 0.3633], ["Sb", 0.1164, 0.125, 0.3162], ["Sb", 0.3836, 0.375, 0.3162], ["Sb", 0.1164, 0.625, 0.3162], ["Sb", 0.3836, 0.875, 0.3162], ["Sb", 0.6164, 0.125, 0.3162], ["Sb", 0.8836, 0.375, 0.3162], ["Sb", 0.6164, 0.625, 0.3162], ["Sb", 0.8836, 0.875, 0.3162], ["Ga", 0.0, 0.0, 0.271], ["In", 0.25, 0.25, 0.271], ["Ga", 0.0, 0.5, 0.271], ["In", 0.25, 0.75, 0.271], ["Ga", 0.5, 0.0, 0.271], ["In", 0.75, 0.25, 0.271], ["Ga", 0.5, 0.5, 0.271], ["In", 0.75, 0.75, 0.271], ["Sb", 0.1164, 0.375, 0.2259], ["Sb", 0.3836, 0.125, 0.2259], ["Sb", 0.1164, 0.875, 0.2259], ["Sb", 0.3836, 0.625, 0.2259], ["Sb", 0.6164, 0.375, 0.2259], ["Sb", 0.8836, 0.125, 0.2259], ["Sb", 0.6164, 0.875, 0.2259], ["Sb", 0.8836, 0.625, 0.2259], ["Ga", 0.0, 0.25, 0.1807], ["In", 0.25, 0.0, 0.1807], ["Ga", 0.0, 0.75, 0.1807], ["In", 0.25, 0.5, 0.1807], ["Ga", 0.5, 0.25, 0.1807], ["In", 0.75, 0.0, 0.1807], ["Ga", 0.5, 0.75, 0.1807], ["In", 0.75, 0.5, 0.1807], ["Sb", 0.1164, 0.125, 0.1355], ["Sb", 0.3836, 0.375, 0.1355], ["Sb", 0.1164, 0.625, 0.1355], ["Sb", 0.3836, 0.875, 0.1355], ["Sb", 0.6164, 0.125, 0.1355], ["Sb", 0.8836, 0.375, 0.1355], ["Sb", 0.6164, 0.625, 0.1355], ["Sb", 0.8836, 0.875, 0.1355], ["Ga", 0.9952, 0.9988, 0.0916], ["In", 0.2571, 0.2501, 0.0907], ["Ga", 0.9937, 0.5016, 0.0901], ["In", 0.2521, 0.7469, 0.0895], ["Ga", 0.4978, 0.0038, 0.0931], ["In", 0.7405, 0.2642, 0.0902], ["Ga", 0.4979, 0.4997, 0.0864], ["In", 0.7547, 0.744, 0.0893], ["Sb", 0.1253, 0.3844, 0.0503], ["Sb", 0.4011, 0.1315, 0.0446], ["Sb", 0.1079, 0.8674, 0.0463], ["Sb", 0.3805, 0.6276, 0.0391], ["Sb", 0.6159, 0.377, 0.0353], ["Sb", 0.8772, 0.1303, 0.0519], ["Sb", 0.6083, 0.8755, 0.0508], ["Sb", 0.8738, 0.6142, 0.038], ["Ga", 0.0241, 0.2335, 0.0158], ["In", 0.241, 0.0142, 0.0133], ["Ga", 0.0304, 0.7125, 0.0014], ["In", 0.238, 0.5017, 0.9957], ["Ga", 0.5488, 0.2044, 0.9936], ["In", 0.7457, 0.001, 0.0096], ["Ga", 0.4578, 0.8004, 0.0041], ["In", 0.7111, 0.5331, 0.9846], ["O", 0.7966, 0.1042, 0.9112], ["O", 0.8158, 0.2721, 0.5782], ["O", 0.044, 0.1691, 0.9213], ["O", 0.3829, 0.3957, 0.6933], ["O", 0.5872, 0.3099, 0.5981], ["Ta", 0.6973, 0.497, 0.4965], ["O", 0.8317, 0.634, 0.6705], ["O", 0.0284, 0.1288, 0.7729], ["O", 0.7215, 0.9218, 0.9394], ["O", 0.5775, 0.8129, 0.8844], ["Ta", 0.5072, 0.4532, 0.854], ["O", 0.002, 0.7615, 0.7811], ["O", 0.7023, 0.2311, 0.7201], ["Al", 0.3962, 0.2799, 0.6706], ["Al", 0.1146, 0.8939, 0.583], ["Ta", 0.6512, 0.0892, 0.5202], ["Ta", 0.8449, 0.078, 0.8623], ["O", 0.2034, 0.1362, 0.5534], ["Ta", 0.1988, 0.4991, 0.7953], ["Ta", 0.3889, 0.3466, 0.9364], ["O", 0.5921, 0.0416, 0.8901], ["O", 0.105, 0.7588, 0.5777], ["Al", 0.3551, 0.1494, 0.7455], ["Al", 0.6833, 0.6466, 0.8259], ["O", 0.975, 0.3231, 0.9773], ["O", 0.8925, 0.3105, 0.708], ["Ta", 0.1736, 0.4502, 0.5262], ["O", 0.41, 0.9609, 0.9089], ["O", 0.3778, 0.2963, 0.6197], ["Al", 0.8216, 0.6827, 0.5481], ["Ta", 0.5101, 0.9369, 0.8686], ["O", 0.3797, 0.923, 0.8365], ["Ta", 0.7164, 0.3702, 0.5922], ["O", 0.1766, 0.3679, 0.5725], ["O", 0.9482, 0.5598, 0.9125], ["O", 0.1922, 0.8827, 0.8957], ["Al", 0.5899, 0.7717, 0.7568], ["O", 0.5617, 0.7618, 0.4765], ["Al", 0.5757, 0.1784, 0.7086], ["O", 0.537, 0.7627, 0.5565], ["O", 0.0439, 0.5939, 0.6282], ["O", 0.375, 0.1252, 0.5886], ["O", 0.1141, 0.3226, 0.7022], ["O", 0.8507, 0.808, 0.5289], ["Ta", 0.5023, 0.8411, 0.513], ["O", 0.7223, 0.0652, 0.773], ["Al", 0.8545, 0.2033, 0.5376], ["Al", 0.1959, 0.3268, 0.8721], ["O", 0.9931, 0.5229, 0.7011], ["O", 0.6132, 0.1077, 0.4672], ["O", 0.9439, 0.9786, 0.4939], ["O", 0.147, 0.9815, 0.8304], ["Al", 0.4138, 0.3863, 0.5102], ["Al", 0.6473, 0.531, 0.7503], ["O", 0.7617, 0.7039, 0.593], ["O", 0.4866, 0.2171, 0.7492], ["O", 0.4635, 0.7998, 0.7761], ["Ta", 0.8889, 0.8661, 0.9396], ["Ta", 0.0584, 0.9245, 0.8731], ["Ta", 0.8043, 0.8053, 0.6273], ["O", 0.3357, 0.8692, 0.9858], ["O", 0.0988, 0.1022, 0.6954], ["O", 0.3741, 0.5647, 0.8609], ["O", 0.4855, 0.2421, 0.9492], ["Ta", 0.9995, 0.3076, 0.9259], ["O", 0.4647, 0.7523, 0.6374], ["O", 0.1367, 0.2272, 0.8453], ["Al", 0.0526, 0.6337, 0.9293], ["O", 0.0068, 0.9633, 0.5701], ["O", 0.6049, 0.6529, 0.7339], ["O", 0.5643, 0.9729, 0.8177], ["O", 0.7442, 0.48, 0.931], ["Al", 0.8579, 0.504, 0.801], ["Al", 0.4041, 0.4909, 0.7254], ["O", 0.626, 0.945, 0.5216], ["O", 0.9457, 0.7854, 0.6441], ["Al", 0.005, 0.0668, 0.7266], ["O", 0.787, 0.9621, 0.835], ["O", 0.3041, 0.287, 0.8994], ["O", 0.5275, 0.4562, 0.7495], ["Ta", 0.8282, 0.5036, 0.89], ["O", 0.8839, 0.9341, 0.9855], ["O", 0.4794, 0.4366, 0.908], ["O", 0.7951, 0.0704, 0.5436], ["O", 0.0345, 0.7908, 0.8554], ["Al", 0.4769, 0.235, 0.5829], ["O", 0.4406, 0.9661, 0.4877], ["Al", 0.1719, 0.2065, 0.6838], ["O", 0.8803, 0.4104, 0.7657], ["Al", 0.6781, 0.0528, 0.9292], ["O", 0.2265, 0.0162, 0.9521], ["O", 0.3424, 0.7442, 0.921], ["Ta", 0.6926, 0.9397, 0.7958], ["Ta", 0.296, 0.614, 0.9006], ["O", 0.2374, 0.8378, 0.7671], ["Al", 0.0317, 0.6855, 0.8221], ["O", 0.5686, 0.5714, 0.8325], ["O", 0.0552, 0.4759, 0.4956], ["O", 0.254, 0.1472, 0.7811], ["O", 0.8199, 0.4345, 0.4763], ["O", 0.3311, 0.6991, 0.5761], ["O", 0.1517, 0.6338, 0.8944], ["Al", 0.1141, 0.1841, 0.5157], ["O", 0.0783, 0.7241, 0.7038], ["O", 0.3931, 0.3523, 0.4616], ["O", 0.8755, 0.0599, 0.7144], ["O", 0.76, 0.44, 0.6352], ["O", 0.2082, 0.9655, 0.6109], ["Al", 0.7774, 0.3454, 0.7359], ["O", 0.7948, 0.7461, 0.9411], ["O", 0.089, 0.4308, 0.7712], ["O", 0.6859, 0.8747, 0.7451], ["Al", 0.5349, 0.3337, 0.7745], ["O", 0.8173, 0.9145, 0.5944], ["O", 0.7028, 0.4601, 0.5505], ["Ta", 0.258, 0.2523, 0.5898], ["Ta", 0.0041, 0.3927, 0.7251], ["O", 0.8835, 0.3496, 0.8993], ["O", 0.1111, 0.6083, 0.9751], ["Ta", 0.2296, 0.7322, 0.5403], ["Al", 0.0952, 0.0688, 0.95], ["Ta", 0.301, 0.8912, 0.932], ["O", 0.0447, 0.9341, 0.7367], ["O", 0.7237, 0.4656, 0.7151], ["O", 0.8958, 0.9163, 0.8882], ["Ta", 0.3651, 0.9001, 0.7838], ["O", 0.5332, 0.8233, 0.7072], ["O", 0.1876, 0.2206, 0.6331], ["O", 0.0344, 0.9583, 0.9295], ["O", 0.1592, 0.5809, 0.5562], ["O", 0.677, 0.3359, 0.7825], ["Ta", 0.0985, 0.8089, 0.7472], ["O", 0.3949, 0.3002, 0.5483], ["O", 0.7047, 0.8522, 0.6626], ["Ta", 0.6453, 0.7752, 0.934], ["O", 0.1137, 0.3824, 0.9074], ["O", 0.755, 0.6217, 0.8678], ["Al", 0.439, 0.7748, 0.5903], ["O", 0.3109, 0.5028, 0.7625], ["O", 0.5425, 0.8386, 0.9634], ["O", 0.9326, 0.6119, 0.5565], ["O", 0.3098, 0.4819, 0.5125], ["O", 0.8148, 0.4263, 0.8395], ["O", 0.9455, 0.583, 0.8245], ["O", 0.6164, 0.596, 0.6609], ["O", 0.6403, 0.558, 0.4513], ["O", 0.3561, 0.7796, 0.5071], ["O", 0.7468, 0.2213, 0.505], ["O", 0.307, 0.1949, 0.7004], ["Al", 0.7565, 0.1025, 0.7262], ["O", 0.5586, 0.1491, 0.5526], ["O", 0.3939, 0.0148, 0.753], ["Ta", 0.5175, 0.6881, 0.6807], ["O", 0.2094, 0.8942, 0.5431], ["O", 0.1563, 0.6358, 0.807], ["O", 0.5438, 0.4394, 0.4981], ["O", 0.7376, 0.569, 0.7873], ["O", 0.1326, 0.1142, 0.473], ["O", 0.3261, 0.3612, 0.9839], ["O", 0.1799, 0.6856, 0.4932], ["O", 0.305, 0.5125, 0.9379], ["O", 0.9898, 0.0673, 0.8536], ["O", 0.7911, 0.1964, 0.8383], ["O", 0.7433, 0.6336, 0.5094], ["O", 0.9986, 0.7555, 0.9491], ["O", 0.6367, 0.0496, 0.7035], ["O", 0.4096, 0.6143, 0.7023], ["O", 0.1008, 0.1206, 0.9963], ["Al", 0.7356, 0.5329, 0.6704], ["Al", 0.6373, 0.9126, 0.6991], ["Ta", 0.297, 0.005, 0.5723], ["O", 0.9842, 0.2022, 0.5272], ["O", 0.6177, 0.6466, 0.9563], ["Ta", 0.1318, 0.1203, 0.8095], ["Ta", 0.8864, 0.9439, 0.5416], ["O", 0.5103, 0.2083, 0.6689], ["O", 0.6462, 0.105, 0.9745], ["O", 0.1848, 0.3022, 0.5029], ["O", 0.6265, 0.3672, 0.8597], ["Al", 0.7283, 0.3207, 0.8304], ["O", 0.4072, 0.9094, 0.5753], ["Al", 0.0468, 0.6298, 0.5801], ["O", 0.4585, 0.3648, 0.815], ["O", 0.2245, 0.4244, 0.8391], ["O", 0.6619, 0.7724, 0.8039], ["Ta", 0.9809, 0.65, 0.6699]]}, "definitions": "The barrier for holes is the channel's valence edge less the insulator's, and that for electrons is the insulator's conduction edge less the channel's. By our own rule, the glass's valence edge passes over one filled level for every 20 anions, which in oxides usually puts it 0.2 to 0.7 eV under the highest, and with nitrogen can put it further. Its conduction edge passes over up to as many empty levels that are spread over fewer than ten atoms.", "notes_on_the_results": {"caveats": ["The channel has next to no gap in this calculation, and any that the real one has would lower the barrier for electrons."]}, "run_times": ["r²SCAN and HSE06 on the channel's crystal in our DFT code (8 atoms): 296 s on 16 vCPUs (Intel Xeon).", "melt, quench and vibrations of the glass with PET-MAD, 6 runs (108 atoms): 1,697 to 1,790 s each on 4 vCPUs (AMD EPYC).", "r²SCAN relaxation of the glass in our DFT code, 6 runs (108 atoms): 125 to 575 s each on 16 vCPUs (AMD EPYC).", "levels of the glass in our DFT code, once with HSE06 and twice with dielectric-dependent PBE0, 6 runs (108 atoms): 189 to 618 s each on 16 vCPUs (AMD EPYC, Intel Xeon).", "melt and quench of the insulator on the channel with PET-MAD, 10 runs (274 atoms): 667 to 1,857 s each on 16 vCPUs (AMD EPYC, Intel Xeon).", "r²SCAN relaxation of the stack in our DFT code, 10 runs (274 atoms): 377 to 624 s each on 16 vCPUs (AMD EPYC, Intel Xeon)."]}